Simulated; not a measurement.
{"formula": "Mg14ZnNiO16", "space_group": "P4/mmm", "property": "band gap", "method": {"name": "HSE06, without phonons or spin–orbit coupling", "program": "dft", "known_error": "In our tests on 44 magnetic insulators of 3d metals, HSE06 missed the measured gap, mostly an edge of absorption, by 0.7 eV on average, and was usually too wide."}, "notes": ["Excitations within a partly filled d shell can absorb light far below this gap.", "The remaining notes are on the crystal's structure and ground state.", "r²SCAN+U can choose the wrong magnetic order, or give one to a crystal that really has none."], "values": {"band_gap_eV": 5.65, "gap_type": null, "least_direct_gap_eV": null, "sizes_of_the_largest_moments_within_atomic_spheres_μB": {"Ni": 1.69}}, "structure": {"cell": {"a": 8.413, "c": 4.208}, "sites": [["Mg", "2e", 0, 0.5, 0.5], ["Mg", "4k", 0.2505, 0.2505, 0.5], ["Mg", "4l", 0.2501, 0, 0], ["Mg", "4n", 0.251, 0.5, 0], ["Zn", "1b", 0, 0, 0.5], ["Ni", "1d", 0.5, 0.5, 0.5], ["O", "1a", 0, 0, 0], ["O", "1c", 0.5, 0.5, 0], ["O", "2f", 0, 0.5, 0], ["O", "4j", 0.25, 0.25, 0], ["O", "4m", 0.2532, 0, 0.5], ["O", "4o", 0.2492, 0.5, 0.5]], "relaxed_in": "r²SCAN+U (U = 2.4 eV on Ni)", "starting_structure": "a calculated one from the Materials Project"}, "ground_state": {"method": "r²SCAN+U", "program": "dft", "energy_above_hull_meV_per_atom": 7, "band_gap_eV": 4.16, "magnetic_order": "antiferromagnetic"}, "notes_on_the_results": {"notes": ["Whether the gap is direct is left open, since the calculated cell, of 64 atoms, is nearly 32 copies of a smaller one, whose bands it folds together."]}, "run_times": {"this_property": ["HSE06 single point with band energies (64 atoms, 6 k-points, bands at 4 k-points, spin-polarised): 54 s on 32 vCPUs (AMD EPYC)."]}}